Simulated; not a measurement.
{"material": "amorphous SiO₂/largely crystalline HfO₂ with an oxide layer of 50% Bi and 50% Zr", "family": "dipole layers between amorphous silica and largely crystalline hafnia", "design": {"dopant": "Bi", "codopant": "Zr", "share": 50}, "added_cations_1e14_per_cm2": {"Bi": 3.63, "Zr": 3.63}, "method": "Learned potentials made this structure. NEP89 quenched the two films, and PET-MAD relaxed them, and then, with every mass set to 25 u, melted the middle of the stack at 5000 K, held it at 3200 K for 4.5 ps, cooled it to 1400 K in 9 ps and then to 100 K, and relaxed it. r²SCAN at 500 eV (PAW, Γ point, dipole correction) then relaxed it for up to 12 steps, towards 0.12 eV/Å. Atoms tagged 0 stayed where the potentials put them, and those tagged 2 moved as one body. The undoped stacks' and crystalline oxides' values were calculated beforehand in the DFT code, with the same PAW files. A threshold shift is the vacuum step of a blank, which is the same stack with a layer of HfO₂, less this stack's.", "check_against_measurements": "This method missed its check: for six elements, differences between mean shifts were 0.32 V off, where 0.25 was allowed and predicting no change gives 0.44. That supports a large change's direction, and not its size. The other quantities are unchecked. No measured shift was compared for Bi. No measured shift was compared for Zr.", "limits": "There is no silicon channel, gate metal or fixed charge, and the layer was put at the interface by hand. The potentials have no explicit long-range electrostatics. PET-MAD's energies favour large dipoles more than r²SCAN's do, so it probably exaggerates differences between layers. The slab's free faces can set its gap. The melt's height is fixed by an assumed volume for each oxide, which the added thickness mostly repeats.", "note": "This is one small glass. Its step scatters from glass to glass by 0.6 to 1.2 V, depending on the layer, so only the mean of many is a prediction. A state's shares are as the DFT code divides it among the atoms, and another division would give other shares.", "zero_of_the_shifts": "The blank only adds HfO₂ to HfO₂, which should shift nothing, yet its vacuum step lies 0.26 ± 0.05 V from that of the stack with no layer, for an unknown cause. So the zero of these shifts is unsure by about that much, and those from the blank were mostly more negative than the measured ones.", "threshold_shift_of_all_cells_V": {"mean": -0.333, "standard_error": 0.068, "cells": 127, "mean_from_the_stack_with_no_layer": -0.069}, "r2SCAN": {"vacuum_step_hafnia_less_silica_eV": -0.996, "slab_gap_eV": 3.766, "highest_filled_state_shares": {"Si": 0.0, "O": 0.95, "Hf": 0.04, "Bi": 0.0, "Zr": 0.0}, "lowest_empty_state_shares": {"Si": 0.02, "O": 0.42, "Hf": 0.06, "Bi": 0.24, "Zr": 0.26}, "threshold_shift_V": -0.408, "largest_force_left_eV_per_angstrom": 0.098, "dopants": {"Bi": {"effective_coordination_number": 4.16, "oxygen_bond_angstrom": 2.242, "share_of_its_oxygens_on_Si": 0.19, "share_of_its_oxygens_on_Hf": 0.94}, "Zr": {"effective_coordination_number": 4.57, "oxygen_bond_angstrom": 2.028, "share_of_its_oxygens_on_Si": 0.67, "share_of_its_oxygens_on_Hf": 0.39}}, "Si_O_Si_bridges": 41, "oxygens_on_one_Si": 15, "O_O_bonds": 0}, "structure_from_the_learned_potentials": {"cell_angstrom": [10.5, 10.5, 29.0], "elements": "Si O Si O O Si Si O Si O O O O Si O Si O O O O Si O Si O O Si Si Si O O O O Si O O Si O O O Si O O O Si O Si O O O O O O O Si Si O O O O O O O Si Si Si O Si O O Si O O O Hf O O O Hf Hf O Hf O O O O O O O O O O Hf O O O Hf O O O Hf O O O O O Hf O O O Hf O Hf O Hf Hf O Hf O O O O O Hf Hf O Hf Hf O O O Hf O Hf Hf O O Hf O O O Hf O Hf Hf O O Bi Zr O O O O O O O Bi O Zr O Bi Zr O Zr O Bi O", "tags": "0000110001101111111110100001111010101101010011010100110011100000000011001221112122121221222111111121221122212212212212111222111122122112212221111111111111111111111111", "positions_angstrom": [[4.75, 7.036, 8.454], [2.42, 5.132, 5.708], [0.911, 1.338, 5.973], [9.968, 1.146, 5.204], [8.558, 10.38, 11.471], [7.145, 5.508, 9.099], [4.015, 5.354, 6.086], [6.361, 6.863, 8.664], [9.177, 10.267, 5.637], [10.118, 7.308, 9.458], [0.774, 10.399, 11.63], [8.077, 5.046, 7.806], [5.512, 3.295, 13.97], [4.527, 0.393, 11.023], [5.854, 4.682, 9.757], [9.854, 5.944, 10.335], [3.049, 4.471, 10.002], [3.733, 6.697, 16.775], [4.606, 0.977, 9.479], [1.626, 8.96, 9.55], [1.779, 4.882, 9.081], [4.184, 5.686, 7.694], [1.807, 9.267, 11.137], [8.884, 2.545, 7.918], [4.571, 6.675, 5.297], [6.017, 2.934, 6.06], [1.333, 4.062, 6.301], [7.206, 0.635, 11.049], [3.294, 9.908, 11.23], [10.314, 6.093, 11.868], [1.68, 8.099, 12.23], [9.097, 10.41, 7.277], [5.828, 1.876, 13.241], [2.568, 8.235, 5.317], [4.494, 1.397, 12.352], [8.727, 3.839, 6.945], [9.049, 0.861, 15.765], [7.15, 1.119, 9.487], [7.56, 3.459, 5.856], [8.264, 5.827, 14.227], [10.188, 4.301, 6.308], [4.74, 7.153, 14.343], [1.618, 2.688, 5.467], [0.97, 7.788, 8.669], [1.89, 6.45, 8.647], [9.947, 0.744, 11.344], [4.386, 8.223, 7.393], [9.85, 1.88, 12.493], [6.209, 0.022, 7.312], [9.943, 1.067, 9.753], [0.701, 8.116, 7.135], [10.209, 9.089, 5.116], [0.301, 4.741, 9.75], [3.466, 6.578, 15.2], [6.171, 10.5, 5.682], [0.667, 1.459, 7.572], [8.269, 5.637, 10.256], [4.498, 5.215, 11.968], [4.209, 6.853, 9.963], [5.818, 1.536, 5.221], [7.659, 10.104, 5.107], [1.819, 3.884, 7.823], [4.148, 8.184, 5.771], [5.887, 1.155, 8.422], [1.2, 8.951, 5.831], [4.926, 4.071, 5.668], [9.696, 1.158, 8.163], [5.078, 9.391, 5.181], [7.254, 6.065, 12.983], [4.422, 5.255, 10.381], [1.77, 10.483, 5.842], [5.759, 2.565, 7.631], [4.007, 5.89, 19.565], [4.333, 2.549, 23.469], [0.333, 9.553, 21.881], [2.731, 9.327, 18.762], [9.24, 4.602, 19.249], [4.065, 0.054, 17.789], [6.999, 7.799, 22.366], [9.544, 5.098, 16.689], [4.335, 6.048, 23.468], [3.19, 0.8, 23.891], [2.681, 3.72, 17.31], [5.632, 7.798, 23.838], [1.512, 4.178, 20.133], [0.335, 6.051, 21.88], [5.583, 9.552, 21.882], [7.626, 3.037, 15.793], [0.38, 4.299, 23.835], [8.109, 2.549, 22.077], [8.111, 6.05, 22.075], [2.178, 2.516, 19.048], [7.037, 7.877, 20.285], [0.338, 9.657, 17.571], [7.682, 2.471, 18.28], [5.905, 6.249, 19.736], [9.824, 7.68, 19.18], [1.444, 0.892, 20.136], [8.439, 4.3, 23.888], [0.22, 5.852, 19.73], [5.58, 2.551, 21.882], [3.191, 7.8, 23.89], [7.01, 6.209, 18.012], [1.303, 6.083, 17.982], [0.33, 2.548, 21.878], [9.584, 2.548, 23.465], [3.188, 4.3, 23.893], [4.128, 1.864, 19.194], [5.63, 4.298, 23.838], [9.587, 9.548, 23.469], [7.163, 5.654, 15.461], [9.584, 6.048, 23.466], [0.383, 0.8, 23.838], [7.483, 9.639, 19.363], [1.748, 4.3, 22.365], [2.861, 9.55, 22.078], [0.584, 0.864, 16.45], [5.583, 6.049, 21.881], [1.251, 5.408, 14.808], [1.613, 7.638, 20.223], [0.328, 2.502, 18.022], [8.441, 0.801, 23.893], [4.335, 9.55, 23.467], [6.998, 0.8, 22.367], [5.077, 8.076, 18.554], [0.716, 9.497, 19.627], [3.046, 7.277, 18.618], [6.626, 4.334, 20.232], [2.858, 2.55, 22.08], [2.862, 6.048, 22.079], [5.972, 2.544, 19.567], [5.631, 0.801, 23.84], [1.747, 0.799, 22.363], [0.883, 4.475, 16.475], [6.933, 0.914, 20.296], [8.11, 9.55, 22.085], [1.75, 7.8, 22.364], [2.381, 1.11, 17.408], [8.441, 7.797, 23.892], [0.382, 7.801, 23.837], [6.997, 4.3, 22.364], [9.304, 10.407, 19.547], [7.063, 1.2, 16.317], [7.813, 4.441, 17.386], [6.981, 1.933, 12.056], [5.652, 3.937, 17.792], [6.046, 7.737, 16.665], [4.422, 3.518, 16.351], [6.184, 0.17, 17.996], [6.462, 0.879, 14.378], [2.267, 7.63, 14.765], [1.436, 10.456, 14.954], [9.344, 7.058, 14.386], [3.814, 4.978, 14.941], [9.071, 4.446, 13.936], [9.445, 2.342, 19.743], [4.92, 1.641, 16.384], [5.516, 5.36, 13.579], [0.431, 2.737, 15.373], [9.718, 7.879, 17.076], [9.25, 2.54, 14.304], [5.948, 10.121, 11.241], [0.636, 6.787, 13.482], [7.879, 8.917, 17.43], [3.174, 9.582, 14.278], [4.16, 9.464, 16.144]]}, "structure_after_r2SCAN": {"cell_angstrom": [10.5, 10.5, 29.0], "elements": "Si O Si O O Si Si O Si O O O O Si O Si O O O O Si O Si O O Si Si Si O O O O Si O O Si O O O Si O O O Si O Si O O O O O O O Si Si O O O O O O O Si Si Si O Si O O Si O O O Hf O O O Hf Hf O Hf O O O O O O O O O O Hf O O O Hf O O O Hf O O O O O Hf O O O Hf O Hf O Hf Hf O Hf O O O O O Hf Hf O Hf Hf O O O Hf O Hf Hf O O Hf O O O Hf O Hf Hf O O Bi Zr O O O O O O O Bi O Zr O Bi Zr O Zr O Bi O", "tags": "0000110001101111111110100001111010101101010011010100110011100000000011001221112122121221222111111121221122212212212212111222111122122112212221111111111111111111111111", "positions_angstrom": [[4.75, 7.036, 8.454], [2.42, 5.132, 5.708], [0.911, 1.338, 5.973], [9.968, 1.146, 5.204], [8.586, 10.336, 11.44], [7.147, 5.508, 9.092], [4.015, 5.354, 6.086], [6.361, 6.863, 8.664], [9.177, 10.267, 5.637], [10.111, 7.329, 9.443], [0.775, 10.343, 11.618], [8.077, 5.046, 7.806], [5.628, 3.273, 13.9], [4.565, 0.381, 11.016], [5.862, 4.659, 9.714], [9.85, 5.961, 10.308], [3.041, 4.462, 9.987], [3.707, 6.837, 16.588], [4.624, 0.99, 9.485], [1.649, 8.984, 9.494], [1.775, 4.886, 9.076], [4.184, 5.686, 7.694], [1.837, 9.27, 11.079], [8.884, 2.545, 7.918], [4.571, 6.675, 5.297], [6.017, 2.934, 6.06], [1.333, 4.062, 6.301], [7.238, 0.579, 10.991], [3.314, 9.916, 11.197], [10.359, 6.13, 11.824], [1.743, 8.048, 12.115], [9.097, 10.41, 7.277], [5.934, 1.856, 13.187], [2.568, 8.235, 5.317], [4.563, 1.339, 12.371], [8.727, 3.839, 6.945], [9.278, 0.944, 15.605], [7.182, 1.062, 9.434], [7.56, 3.459, 5.856], [8.334, 5.889, 14.062], [10.188, 4.301, 6.308], [4.475, 7.083, 14.094], [1.618, 2.688, 5.467], [0.97, 7.788, 8.669], [1.895, 6.457, 8.659], [9.966, 0.712, 11.323], [4.386, 8.223, 7.393], [9.897, 1.882, 12.429], [6.209, 0.022, 7.312], [9.967, 1.056, 9.742], [0.701, 8.116, 7.135], [10.209, 9.089, 5.116], [0.288, 4.752, 9.725], [3.232, 6.473, 15.062], [6.171, 10.5, 5.682], [0.667, 1.459, 7.572], [8.269, 5.652, 10.249], [4.528, 5.077, 11.939], [4.225, 6.822, 9.969], [5.818, 1.536, 5.221], [7.659, 10.104, 5.107], [1.819, 3.884, 7.823], [4.148, 8.184, 5.771], [5.887, 1.155, 8.422], [1.2, 8.951, 5.831], [4.926, 4.071, 5.668], [9.696, 1.158, 8.163], [5.078, 9.391, 5.181], [7.259, 6.166, 12.888], [4.434, 5.214, 10.362], [1.77, 10.483, 5.842], [5.759, 2.565, 7.631], [4.11, 6.031, 19.387], [4.43, 2.705, 23.294], [0.43, 9.709, 21.706], [2.82, 9.448, 18.585], [9.337, 4.813, 18.979], [4.223, 0.15, 17.656], [7.096, 7.955, 22.191], [9.653, 5.159, 16.404], [4.433, 6.204, 23.293], [3.287, 0.956, 23.716], [2.801, 3.867, 17.292], [5.729, 7.954, 23.663], [1.582, 4.352, 19.975], [0.432, 6.207, 21.705], [5.68, 9.708, 21.707], [7.802, 3.037, 15.613], [0.477, 4.455, 23.66], [8.206, 2.705, 21.902], [8.208, 6.205, 21.9], [2.323, 2.669, 18.969], [7.119, 8.024, 20.096], [0.478, 9.77, 17.347], [7.863, 2.583, 18.097], [6.013, 6.38, 19.558], [9.842, 7.888, 19.016], [1.563, 1.022, 19.966], [8.536, 4.455, 23.713], [0.277, 6.036, 19.585], [5.678, 2.706, 21.707], [3.288, 7.956, 23.715], [7.064, 6.312, 17.81], [1.341, 6.214, 17.84], [0.427, 2.704, 21.703], [9.682, 2.704, 23.29], [3.286, 4.456, 23.718], [4.259, 2.014, 19.056], [5.728, 4.454, 23.663], [9.684, 9.704, 23.294], [7.256, 5.634, 15.304], [9.681, 6.204, 23.291], [0.48, 0.956, 23.662], [7.628, 9.785, 19.207], [1.845, 4.455, 22.19], [2.958, 9.706, 21.903], [0.824, 0.978, 16.229], [5.68, 6.205, 21.706], [1.709, 5.57, 14.837], [1.681, 7.773, 20.039], [0.492, 2.709, 17.846], [8.538, 0.957, 23.718], [4.432, 9.706, 23.292], [7.095, 0.955, 22.192], [5.138, 8.207, 18.344], [0.838, 9.646, 19.431], [3.112, 7.391, 18.444], [6.738, 4.467, 20.041], [2.955, 2.706, 21.905], [2.959, 6.204, 21.903], [6.122, 2.652, 19.381], [5.728, 0.957, 23.665], [1.845, 0.955, 22.188], [0.981, 4.512, 16.486], [7.121, 1.063, 20.148], [8.207, 9.706, 21.91], [1.847, 7.955, 22.189], [2.556, 1.266, 17.275], [8.538, 7.952, 23.717], [0.479, 7.957, 23.662], [7.094, 4.455, 22.189], [9.453, 10.598, 19.312], [7.266, 1.191, 16.194], [7.915, 4.561, 17.174], [7.008, 1.909, 11.938], [5.814, 3.943, 17.592], [5.96, 7.797, 16.434], [4.484, 3.436, 16.276], [6.288, 0.359, 17.975], [6.64, 0.858, 14.279], [2.183, 7.832, 14.728], [1.732, 10.655, 14.767], [9.417, 7.132, 14.266], [4.045, 4.936, 15.0], [9.22, 4.563, 13.747], [9.57, 2.491, 19.534], [5.1, 1.588, 16.222], [5.55, 5.363, 13.538], [0.633, 2.881, 15.219], [9.724, 8.084, 16.905], [9.401, 2.649, 14.214], [5.972, 10.071, 11.192], [0.71, 6.844, 13.409], [7.895, 9.182, 17.189], [3.363, 9.522, 14.13], [4.359, 9.508, 16.026]]}, "run_times": ["melt and quench of 2 cells with the learned potential PET-MAD, 64 runs (166 atoms): 2,964 to 5,564 s each on 4 vCPUs (AMD EPYC).", "r²SCAN relaxation, 128 runs (166 atoms): 110 to 725 s each on 16 vCPUs (AMD EPYC, Intel Xeon).", "HSE06 single point, 4 runs (166 atoms): 494 to 808 s each on 16 vCPUs (AMD EPYC, Intel Xeon)."]}